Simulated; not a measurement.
{"formula": "KTl2AgF8", "space_group": "Pmmm", "property": "band gap", "method": {"name": "HSE06, without phonons or spin–orbit coupling, but for the values that name the coupling", "program": "dft", "known_error": "In our tests on 80 compounds of Cu or Ag, HSE06 missed the measured gap by 0.35 eV on average, and was usually too narrow."}, "notes": ["The change that spin–orbit coupling makes to the gap is from HSE06 made self-consistent with it.", "Coordinates of k are in the reciprocal axes of the conventional cell."], "structure": {"cell": {"a": 3.806, "b": 6.03, "c": 7.589}, "sites": [["K", "1a", 0, 0, 0], ["Tl", "2t", 0.5, 0.5, 0.252], ["Ag", "1c", 0, 0, 0.5], ["F", "2o", 0.5, 0.2921, 0], ["F", "2p", 0.5, 0.2839, 0.5], ["F", "4u", 0, 0.2882, 0.2559]], "relaxed_in": "r²SCAN", "starting_structure": "a calculated one from the Alexandria database"}, "values": {"band_gap_eV": 1.76, "gap_type": "indirect, but nearly direct", "valence_top_at": "zone-boundary point k = (0.5, 0, 0.5)", "conduction_bottom_at": "Γ", "least_direct_gap_eV": 1.77, "least_direct_gap_at": "Γ", "band_gap_with_spin_orbit_eV": 1.65, "gap_type_with_spin_orbit": "direct, or nearly so", "least_direct_gap_with_spin_orbit_eV": 1.65}, "ground_state": {"method": "r²SCAN", "program": "dft", "energy_above_hull_meV_per_atom": 38, "band_gap_eV": 0.44, "band_gap_with_spin_orbit_eV": 0.33, "magnetic_order": "none"}, "notes_on_the_results": {"notes": ["The coupling changes the ground state's gap by at most a third, and on average narrows its direct gaps by under a third of the least one, so the bands are taken not to be inverted by it.", "The remaining notes are on the crystal's structure and ground state.", "The crystal's relaxation began in space group P-1 with 12 atoms in the primitive cell, and ended within 0.03 Å of the higher symmetry of space group Pmmm."]}, "run_times": {"this_property": ["HSE06 single point with band energies, 2 runs (12 atoms): 21 s (36 k-points, bands at 4 k-points) and 22 s (84 k-points, bands at 6 k-points) on 16 vCPUs (Intel Xeon).", "HSE06 single point (12 atoms, 64 k-points): 38 s on 16 vCPUs (Intel Xeon).", "HSE06+SOC single point (12 atoms, 64 k-points): 3.6 min on 16 vCPUs (Intel Xeon).", "Together these used 80 vCPU-minutes."]}}